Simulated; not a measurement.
{"material": "amorphous Ag₂₁Te₇₉", "nominal_atomic_percent": {"Ag": 21.0, "Te": 79.0}, "how_its_cells_were_made": "The learned potential PET-MAD-S 1.6 cooled 6 melts of about 100 atoms (starting temperature 800 to 900 K) at 6.1 to 7 K/ps, under 1 GPa and with its pressure corrected to DFT's, to 45% of their starting temperature, and then to 300 K in a few ps. VASP, in r²SCAN+rVV10 without spin, then relaxed each glass's atoms and volume at 0 K. The melts were cooled under a load, which was chosen to bring six trial glasses near their measured densities. So fast a quench leaves more disorder than a real glass has, and the composition may really crystallise or unmix.", "cell": "Number 1 of 6. One cell's values scatter about the glass's.", "atoms_in_the_cell": {"Ag": 22, "Te": 82}, "structure": {"method": "A learned potential's quench, last relaxed in r²SCAN+rVV10 by our DFT code.", "cubic_cell_side_angstrom": 14.82, "positions_angstrom": {"Ag": [[14.61, 8.01, 6.07], [14.8, 11.55, 0.7], [7.17, 1.01, 5.51], [6.04, 13.61, 8.62], [6.17, 0.47, 10.98], [6.12, 3.37, 10.48], [10.26, 4.81, 13.3], [1.74, 13.83, 7.17], [8.02, 11.67, 7.65], [10.59, 13.67, 12.62], [10.88, 13.34, 4.05], [8.46, 5.31, 9.09], [6.67, 6.91, 1.14], [12.51, 11.4, 5.5], [2.55, 1.36, 0.61], [13.92, 4.37, 10.84], [10.25, 5.33, 1.34], [1.59, 3.49, 11.92], [0.93, 4.66, 2.42], [4.7, 7.19, 3.55], [4.19, 12.7, 13.65], [6.21, 7.58, 6.08]], "Te": [[4.34, 1.08, 13.23], [14.79, 14.21, 12.57], [12.52, 7.77, 4.19], [13.14, 10.41, 2.72], [4.68, 12.38, 10.89], [9.84, 9.42, 14.72], [7.4, 11.15, 11.49], [12.87, 9.59, 7.86], [0.51, 9.48, 13.71], [5.09, 9.66, 4.64], [8.57, 13.65, 9.92], [13.73, 13.72, 4.09], [10.53, 11.83, 1.57], [4.25, 3.78, 12.66], [9.23, 7.33, 12.66], [6.03, 13.58, 2.22], [2.47, 6.56, 9.2], [14.79, 11.74, 8.83], [1.1, 9.75, 3.04], [10.37, 10.84, 12.1], [8.98, 3.37, 11.11], [8.1, 5.82, 4.87], [0.32, 4.12, 6.11], [0.64, 2.18, 9.58], [12.21, 4.85, 4.7], [14.2, 11.52, 11.59], [9.81, 14.47, 6.43], [9.66, 10.84, 5.5], [9.55, 1.53, 8.95], [10.76, 1.28, 0.22], [7.27, 10.53, 3.07], [8.92, 2.44, 3.87], [7.03, 12.72, 13.89], [12.38, 13.42, 7.78], [0.08, 2.08, 13.98], [3.82, 10.37, 0.42], [6.06, 4.76, 3.11], [2.52, 8.98, 10.59], [1.54, 6.14, 4.71], [5.06, 5.02, 6.82], [14.19, 0.48, 6.35], [12.31, 2.62, 12.35], [8.09, 0.29, 12.91], [9.24, 0.07, 2.37], [1.32, 1.88, 3.04], [7.33, 3.16, 7.57], [12.48, 7.15, 1.1], [8.93, 7.32, 2.68], [2.31, 9.15, 6.59], [6.07, 13.32, 5.94], [1.79, 13.49, 14.7], [10.55, 11.47, 9.17], [13.04, 4.44, 1.77], [12.72, 6.23, 13.02], [4.83, 1.4, 8.75], [0.71, 6.07, 12.78], [10.38, 8.16, 6.47], [4.91, 7.54, 12.18], [8.84, 3.26, 0.27], [3.56, 14.37, 5.09], [6.93, 5.91, 13.35], [3.5, 10.84, 8.69], [5.21, 1.4, 1.57], [3.69, 7.17, 0.91], [6.61, 9.3, 8.34], [12.77, 8.06, 10.22], [8.97, 8.0, 9.06], [11.31, 5.36, 7.53], [0.78, 7.57, 1.0], [6.57, 9.75, 0.4], [11.26, 1.95, 5.32], [2.55, 3.59, 7.89], [2.53, 14.79, 9.67], [13.9, 5.96, 8.57], [5.33, 5.99, 9.64], [4.75, 2.35, 4.31], [3.28, 4.39, 0.91], [3.52, 12.46, 2.74], [13.86, 0.85, 1.87], [12.3, 0.3, 10.88], [12.44, 13.06, 14.75], [0.87, 11.4, 5.63]]}}, "density": {"method": "The volume that VASP's r²SCAN+rVV10 gave after the learned potential's quench.", "known_error": "It was about 4% under the measured density in 32 chalcogenide glasses and films.", "g_per_cm3": 6.55}, "thermal_conductivity": {"method": "Calculated by the harmonic theory of Allen and Feldman, in r²SCAN+rVV10 without spin, by our plane-wave PAW DFT code. That relaxed the cell's atoms again at its volume, to 0.003 eV/Å, and found its force constants by perturbation theory, at 420 eV and Γ. They were interpolated to 4×4×4 wavevectors. The long-ranged forces of the Born charges are left out in this cell, where the filled and empty levels at that k-point, which may be a defect's, lie within 0.5 eV, and the levels there are smeared by 0.05 eV. A mode's diffusivity sums its couplings to the others by the heat flux, and we gave that sum's delta function a Gaussian's standard deviation of 0.26 meV, which is four spacings of the lower half of the modes. The modes have Bose–Einstein statistics, and the structure is frozen at every temperature. Anharmonicity, the long free paths of sound waves, any electrons' heat and a film's interfaces are left out.", "known_error": "It usually reads low, and it failed its check on changes. For about 35 chalcogenide glasses and films at room temperature, it gave a median of about 0.75 of the measured value, and 0.6 to 1.15 for eight in ten. Most bulk selenides read about 0.7, as did Ge₂Sb₂Te₅, the best-measured film, while one laboratory's films and two Te-rich glasses mostly read high. It followed the changes among bulk Ge–Ga–Se glasses, but among like tellurides it did worse than assuming none. Other temperatures are unchecked, and many such glasses soften or crystallise below 600 K.", "cautions": ["Some of these results are doubtful; see the notes after them."], "at_300_k_w_per_m_k": 0.191, "along_x_y_and_z_at_300_k_w_per_m_k": [0.169, 0.202, 0.201], "by_temperature_w_per_m_k": {"100 K": 0.179, "150 K": 0.186, "200 K": 0.189, "250 K": 0.19, "300 K": 0.191, "400 K": 0.192, "500 K": 0.192, "600 K": 0.192}, "notes_on_the_results": {"cautions": ["In this cell, some interpolated modes away from Γ are imaginary, and are left out."]}}, "run_times": ["r²SCAN+rVV10 relaxation, perturbation theory and Allen–Feldman sums in our DFT code (104 atoms): 6,086 s on 16 vCPUs (AMD EPYC)."]}